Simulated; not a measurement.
{"formula": "ZnCr2S4", "space_group": "Fd-3m", "property": "the elastic constants, and the bulk, shear and Young's moduli", "method": {"name": "small strains, starting from the crystal as relaxed in optB88-vdW", "program": "VASP 6.6.1", "run_in": "optB88-vdW", "as_run": ["VASP strained the relaxed crystal, in optB88-vdW."], "in_general": "The cell is strained slightly along each independent direction, its atoms are relaxed, and the elastic constants are read from the stresses, in the ground state's own method and magnetic order. The moduli are Hill's means for a dense polycrystal at 0 K. They say how a perfect crystal gives at first, and nothing of when it yields or breaks. Our DFT code, VASP or ABINIT gives the forces and stresses, and our own scripts fit the constants to them. Outside our DFT code they also relax the atoms, and they correct VASP's stress for its cutoff."}, "notes": ["VASP strained the relaxed crystal, in optB88-vdW."], "values": {"bulk_modulus_in_GPa": 89, "shear_modulus_in_GPa": 40, "Young's_modulus_in_GPa": 104}, "structure": {"origin_choice": 2, "cell": {"a": 10.008}, "sites": [["Zn", "8a", 0.125, 0.125, 0.125], ["Cr", "16d", 0.5, 0.5, 0.5], ["S", "32e", 0.2599, 0.2599, 0.2599]], "relaxed_in": "optB88-vdW", "starting_structure": "a measured one from the Crystallography Open Database"}, "notes_on_the_results": {"notes": ["Elastic constants in GPa (atoms relaxed under strains of about 1%, averaged over magnetic domains): C₁₁ = 132, C₁₂ = 67.9, C₄₄ = 46.2.", "A polycrystal, by Hill's mean: bulk modulus 89.4 GPa, shear modulus 40.0 GPa, Young's modulus 104 GPa, Poisson's ratio 0.31."]}, "run_times": {"this_calculation": ["The learned potential PET-OMat, finite-difference Hessian to precondition DFT's relaxation, 5 runs (28 atoms): 9 to 10 s each on 4 vCPUs (Intel Xeon), summing to 48 s.", "VASP, optB88-vdW relaxation in a fixed cell for the elastic constants, 5 runs (28 atoms, 96 k-points, spin-polarised): from 11 min (2 steps) to 37 min (5 steps) on 32 vCPUs, summing to 2.2 h.", "Together these used 71 vCPU-hours."]}}